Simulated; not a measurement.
{"formula": "CrN", "space_group": "I4_1md", "property": "plasma frequency and Fermi velocity", "method": {"name": "r²SCAN", "program": "The DFT code and BoltzTraP2 26.3.1", "known_error": "In our tests on 28 metals, its plasma frequencies missed the measured ones by 13% in the median and were mostly too high, most of all in the magnets Fe and FeSn, at 1.7 and 2.6 times the measured."}, "notes": ["BoltzTraP2 interpolated the bands from 2322 irreducible k-points. The sums over the Fermi surface are at 300 K, without spin–orbit coupling, averaged over magnetic domains. The plasma frequency is Drude's, unscreened. All electrons are taken to have one mean free path λ, which isn't calculated. Correlations that make electrons heavier are left out.", "These are the figures of the magnetic order that is given, and can change much with that order.", "The remaining notes are on the crystal's structure and ground state.", "r²SCAN can give a metal moments that are too large, or that the real one lacks, and can choose the wrong order."], "caution": "Some of these results are doubtful; see the notes after them.", "values": {"plasma_frequency_eV": 1.18, "rms_fermi_velocity_1e5_m_per_s": 1.39, "resistivity_times_mean_free_path_1e-16_ohm_m2": 54.9, "lowest_plasma_frequency_eV": 0.96, "highest_plasma_frequency_eV": 1.28, "resistivity_times_mean_free_path_along_best_axis_1e-16_ohm_m2": 47.4, "resistivity_times_mean_free_path_along_worst_axis_1e-16_ohm_m2": 80.4}, "structure": {"cell": {"a": 2.665, "c": 9.294}, "sites": [["Cr", "4a", 0, 0, 0], ["N", "4a", 0, 0, 0.4164]], "relaxed_in": "r²SCAN", "starting_structure": "a calculated one from the Alexandria database"}, "ground_state": {"method": "r²SCAN", "program": "dft", "energy_above_hull_meV_per_atom": 360, "magnetic_order": "antiferromagnetic"}, "notes_on_the_results": {"notes": ["The plasma frequency is 1.28 eV in the ab plane and 0.96 along c, with a root mean square of 1.18.", "The resistivity times λ is 47.4 × 10⁻¹⁶ Ω m² in the ab plane and 80.4 along c, with a harmonic mean of 54.9.", "In this method it has few carriers, whose number rests on a slight overlap of the bands, so these figures are only rough.", "The remaining notes are on the crystal's structure and ground state.", "The crystal lies 360 meV per atom above another structure of this formula, a measured one (COD 9016422) in space group Fm-3m.", "In its magnetic order, a distortion strains the crystal by up to 1.1% and shifts atoms by up to 0.04 Å, which is averaged out in the structure that is given."]}, "run_times": {"this_property": ["r²SCAN single point with band energies, 6 runs (8 atoms, 1,344 k-points, spin-polarised): from 14 s (bands at 320 k-points) to 33 s (bands at 1,161 k-points) on 16 vCPUs (AMD EPYC), summing to 2.3 min.", "BoltzTraP2, band interpolation and Boltzmann transport, 3 runs (8 atoms, 8 bands): from 6 s (299 irreducible k-points) to 28 s (2,322 irreducible k-points) on 4 vCPUs (AMD EPYC), summing to 42 s.", "Together these used 40 vCPU-minutes."]}}